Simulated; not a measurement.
{"formula": "La2IrTe", "space_group": "R-3m", "property": "orbital make-up of the electronic states", "method": {"name": "r²SCAN+rVV10, with Löwdin's projections of the states", "program": "our DFT code", "known_error": "In our tests on 61 crystals, our DFT code and VASP agreed within 0.05 eV on a centre and 1 point on a share nine times in ten, but another choice of orbitals often changes a share by 10 to 60% of itself, and typically moves a centre by 0.1 eV, or by 0.3 for an early metal's d and 0.7 for a metal's p."}, "notes": ["Our DFT code projects the states on free atoms' orbitals, made orthogonal by Löwdin's method, and our own script averages over energy, so counts and shares are approximate.", "A shell's centre is the mean energy of the middle 80% of its filled states, over all its element's atoms, and its marks are the means around their 10% and 90% points. Its count includes its share of the bonds, so a formally empty shell has one too.", "Energies are from the Fermi level, and states are counted down to −12 eV, or −17 for La 5d, Te 5s and Te 5p. A shell may have gaps between its marks, so its centre is a mean and needn't be a level. Weight in a distant band can pull a mark far out, and the centre too.", "Densities of states are of both spins, and are converged to about 5%, except beside narrow peaks and in dips. Those at the Fermi level are averaged over about 0.1 eV, so beside a steep edge they take in its tail.", "The rest of the states lies in shells that aren't named, such as most elements' outer s, or in no orbital, as between the atoms. Most metals' empty p shells aren't projected on, so their neighbours' counts and shares take in part of that weight.", "The d shell of La is wide enough to take in part of the neighbours' states, so its weight in the filled states and at the Fermi level can be too high.", "The f shell of La is empty in the free atom, so its count is mixed in from other states, and its weight in the filled states and at the Fermi level depends much on the projection.", "These states are calculated without spin–orbit coupling, which would split Ir 5d and Te 5p."], "values": {"filled_shells": {"La 5d": {"electrons_per_atom": 2.0, "centre_eV": -2.78, "lower_mark_eV": -5.2, "upper_mark_eV": -0.4}, "La 4f": {"electrons_per_atom": 0.2, "centre_eV": -2.18, "lower_mark_eV": -3.1, "upper_mark_eV": -1.0}, "Ir 5d": {"electrons_per_atom": 8.1, "centre_eV": -2.43, "lower_mark_eV": -3.2, "upper_mark_eV": -1.9}, "Te 5s": {"electrons_per_atom": 1.6, "centre_eV": -11.33, "lower_mark_eV": -11.5, "upper_mark_eV": -10.9}, "Te 5p": {"electrons_per_atom": 4.4, "centre_eV": -2.98, "lower_mark_eV": -4.0, "upper_mark_eV": -1.8}}, "states_at_the_fermi_level_per_eV_per_atom": 0.62, "mean_states_per_eV_per_atom_in_ranges_from_the_fermi_level": {"−1.5 to 0 eV": 0.18, "−0.3 to 0 eV": 0.48, "0 to 0.3 eV": 0.73, "0 to 1.5 eV": 0.83}, "shares_at_the_fermi_level_percent": {"La 5d": 64, "Te 5p": 7, "La 4f": 6, "Ir 5d": 3, "Te 5s": 1, "the rest": 19}, "states_at_the_fermi_level_per_eV_per_atom_of_its_element": {"La 5d": 0.8, "La 4f": 0.072, "Ir 5d": 0.082, "Te 5s": 0.014, "Te 5p": 0.16}}, "structure": {"cell": {"a": 4.276, "c": 22.646}, "sites": [["La", "6c", 0, 0, 0.2637], ["Ir", "3a", 0, 0, 0], ["Te", "3b", 0, 0, 0.5]], "relaxed_in": "r²SCAN+rVV10", "starting_structure": "a calculated one from the Alexandria database"}, "ground_state": {"method": "r²SCAN+rVV10", "program": "our DFT code", "energy_above_hull_meV_per_atom": 21, "magnetic_order": "none"}, "notes_on_the_results": {"notes": ["Within 1.5 eV of the Fermi level the density of states, per eV and atom and averaged over about 0.1 eV, is highest (1.53) at +1.30 eV. It stays above half of that from +0.63 to +1.43 eV. Within 1.5 eV of the Fermi level it is lowest (0.004) at −1.15 eV."]}, "run_times": {"this_property": ["Our DFT code, r²SCAN+rVV10 single point with density of states (4 atoms, 10×10×10 k-mesh, 18×18×18 k-mesh for the density of states): 18 s on 16 vCPUs (AMD EPYC)."]}}